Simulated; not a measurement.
{"formula": "FeNi14Sb", "space_group": "P4/mmm", "property": "Mössbauer parameters", "of": {"nucleus": "121Sb"}, "method": {"name": "r²SCAN", "program": "dft", "known_error": "In our tests its isomer shifts missed 16 measured ones by 0.5 mm/s on average, and its quadrupole couplings missed 83 measured ones of various elements, three of them Sb's, by 10% in the median."}, "notes": ["The parameters are for atoms at rest. Velocities are for the γ ray of 37.13 keV. The coupling is eQVzz, for the ground level's tabulated quadrupole moment Q of −543 mb (Stone, IAEA, INDC(NDS)-0833, 2021).", "The hyperfine field rests on the calculated magnetic order, leaves out its orbital and dipolar parts, and isn't given as a value. At Sb in Pd₂MnSb it was 15% too large (Phys. Rev. C 13, OSTI 7362589).", "The isomer shift is against InSb, from the density at the nucleus by a straight line that is fitted to the measured shifts of 16 sites. In our tests that line put InSb itself at +0.47 mm/s, and not at zero. How well it ranks similar crystals hasn't been tested.", "Spin–orbit coupling is left out, which can move the gradients at and beside Sb. In our tests it moved some heavy elements' by next to nothing, and Bi's in Bi₂Se₃ by over half.", "The gradients are those of the magnetic state, whose order, uneven filling of the orbitals or slight distortion can give a site a gradient or an asymmetry that the structure's symmetry forbids.", "The remaining notes are on the crystal's structure and ground state.", "r²SCAN puts the magnetic metals Cr, Fe and Co too low in energy beside many of their compounds, so one that has been made can seem unstable, most of all where that element is among its competing phases.", "r²SCAN can give a metal moments that are too large, or that the real one lacks, and can choose the wrong order."], "structure": {"cell": {"a": 5.032, "c": 7.039}, "sites": [["Fe", "1a", 0, 0, 0], ["Ni", "1b", 0, 0, 0.5], ["Ni", "1d", 0.5, 0.5, 0.5], ["Ni", "2e", 0, 0.5, 0.5], ["Ni", "2f", 0, 0.5, 0], ["Ni", "8r", 0.2447, 0.2447, 0.2589], ["Sb", "1c", 0.5, 0.5, 0]], "relaxed_in": "r²SCAN", "starting_structure": "a calculated one from the Alexandria database"}, "values": {"sites": {"Sb": {"isomer_shift_mm_per_s": 3.44, "quadrupole_coupling_mm_per_s": -0.9, "Vzz_1e21_V_per_m2": 2.05, "asymmetry": 0, "Vzz_axis": "along c", "contact_hyperfine_field_T": null}}}, "ground_state": {"method": "r²SCAN", "program": "dft", "energy_above_hull_meV_per_atom": 51, "magnetic_order": "ferromagnetic"}, "notes_on_the_results": {"notes": ["At Sb the calculation gives a contact hyperfine field of +45.1 T, counted as positive along the crystal's net spin moment.", "By Löwdin's projections, Sb's valence shell holds 1.57 s and 3.73 p electrons, of which the p orbital along the axis of Vzz holds 1.24 electrons, and the two across it 1.24 each on average. These counts move charge from anions to cations, so they compare only between sites with like neighbours, and to about 0.03 electron. In our tests an imbalance of under 0.2 electron followed the gradient poorly. In a few test crystals an s electron was worth about −19 mm/s of shift, and a p electron +1."]}, "run_times": {"this_property": ["r²SCAN single point with electric field gradients, 2 runs (16 atoms, spin-polarised): 1.8 min (1,134 k-points) and 1.8 min (490 k-points) on 16 vCPUs (Intel Xeon).", "r²SCAN single point (16 atoms, 1,210 k-points, spin-polarised): 62 s on 16 vCPUs (AMD EPYC).", "Together these used 73 vCPU-minutes."]}}